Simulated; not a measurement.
{"formula": "CaO2", "space_group": "I4/mmm", "property": "orbital make-up of the electronic states", "method": {"name": "r²SCAN, with Löwdin's projections of the states", "program": "our DFT code", "known_error": "In our tests on 61 crystals, our DFT code and VASP agreed within 0.05 eV on a centre and 1 point on a share nine times in ten, but another choice of orbitals often changes a share by 10 to 60% of itself, and typically moves a centre by 0.1 eV, or by 0.3 for an early metal's d and 0.7 for a metal's p."}, "notes": ["Our DFT code projects the states on free atoms' orbitals, made orthogonal by Löwdin's method, and our own script averages over energy, so counts and shares are approximate.", "A shell's centre is the mean energy of the middle 80% of its filled states, over all its element's atoms, and its marks are the means around their 10% and 90% points. Its count includes its share of the bonds, so a formally empty shell has one too.", "What a shell has below the lowest energy that is counted, as in the 2s bands of N, O and F, is left out, so its count can be short.", "Energies are from the valence-band top, and states are counted down to −12 eV. A shell may have gaps between its marks, so its centre is a mean and needn't be a level. Weight in a distant band can pull a mark far out, and the centre too.", "The shares of the highest filled and the lowest empty state are means over any states that are degenerate with them. Those within 0.3 eV can differ, since a flatter band nearby can outweigh that state.", "The rest of the states lies in shells that aren't named, such as most elements' outer s, or in no orbital, as between the atoms. Most metals' empty p shells aren't projected on, so their neighbours' counts and shares take in part of that weight.", "The empty d shell of Ca is projected on for the shares, and not for the counts.", "The d shell of Ca is wide enough to take in part of the neighbours' states, so its weight in the filled states can be too high.", "The remaining notes are on the crystal's structure and ground state.", "A real form can lie above another if it is made at high pressure or temperature. DFT can also misrank two forms, as r²SCAN puts rutile above anatase, and hcp Co above bcc.", "The gap in r²SCAN is typically 20 to 30% too narrow, by our tests."], "structure": {"cell": {"a": 3.268, "c": 6.734}, "sites": [["Ca", "2a", 0, 0, 0], ["O", "4e", 0, 0, 0.389]], "relaxed_in": "r²SCAN", "starting_structure": "a calculated one from the Materials Project"}, "values": {"filled_shells": {"O 2p": {"electrons_per_atom": 4.7, "centre_eV": -3.29, "lower_mark_eV": -5.7, "upper_mark_eV": -0.4}}, "shares_within_0.3_eV_of_the_valence_band_top_percent": {"O 2p": 97, "Ca 3d": 3, "the rest": 1}, "shares_within_0.3_eV_of_the_conduction_band_bottom_percent": {"O 2p": 59, "Ca 3d": 21, "the rest": 20}, "shares_of_the_highest_filled_state_percent": {"O 2p": 97, "Ca 3d": 2}, "shares_of_the_lowest_empty_state_percent": {"O 2p": 61, "Ca 3d": 8, "the rest": 31}}, "ground_state": {"method": "r²SCAN", "program": "our DFT code", "energy_above_hull_meV_per_atom": 80, "magnetic_order": "none"}, "notes_on_the_results": {"notes": ["The remaining notes are on the crystal's structure and ground state.", "The crystal lies 80 meV per atom above another structure of this formula, one from OQMD in space group C2/c."]}, "run_times": {"this_property": ["Our DFT code, r²SCAN single point with density of states, 2 runs (3 atoms, 9×9×9 k-mesh, 19×19×19 k-mesh for the density of states): 5 s each on 4 vCPUs (AMD EPYC).", "Of these, the runs added for the analysis of the shells used 20 vCPU-seconds.", "Of these, the runs added for the analysis of the band edges used 20 vCPU-seconds."]}}